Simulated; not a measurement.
{"formula": "V2O5", "space_group": "Pmmn", "property": "point defect", "of": {"defect": "Co on V's site"}, "method": {"name": "r²SCAN+rVV10 supercell at one k-point, searched from several starting structures in PBEsol, relaxed in VASP, given its energies by single points in our DFT code, corrected for its size, and set against HSE06's band edges, with VASP's changes of energy in a larger supercell of 224 atoms", "program": "VASP 6.6.1 for the supercells' structures, with our DFT code for their energies, our DFT code for the band edges and the permittivity, and pydefect 0.10.1 for the correction", "known_error": "Twenty-nine levels of Ti to Cu, nearly all in tetrahedral semiconductors, were 0.2 eV from measured ones on average, but both in gaps of over 3.5 eV were 0.8 too high; formation energies were 0.5 eV off for Schottky and Frenkel pairs, nearly all in halides, and a like calculation of neutral oxygen vacancies was 0.8 eV off; those tests had no larger supercell. All those tests but the oxygen vacancies' had VASP's energies for the supercells, and not our DFT code's. The cells weren't relaxed again in our DFT code, which would usually change the energies only slightly."}, "notes": ["Charges from +4 to −4 were calculated, in a supercell of 112 atoms whose images lie 11.0 Å apart. There, at one mean-value k-point, away from Γ, VASP relaxed 62 defect structures with PBEsol, and then, with r²SCAN+rVV10, the best at each charge that the defect held. A relaxation stops, often at its first step in the second functional, once it is predicted to gain under 4 meV more in the first or 8 meV in the second, and that gain is counted. One that runs out of steps may have up to 50 meV left. The size correction (after Kumagai and Oba) uses a static permittivity of 5 to 27 by axis.", "O₂ is taken as no richer than at 1000 K and 1 bar, and all else is at 0 K.", "The remaining notes are on the crystal's structure and ground state.", "A real form can lie above another if it is made at high pressure or temperature. DFT can also misrank two forms, as r²SCAN puts rutile above anatase, and hcp Co above bcc.", "In our tests on thirteen oxides of pentavalent V, the gap in r²SCAN was from 13% narrower than the measured one to 30% wider, and more often wider."], "caution": "The crystal's structure or ground state is in some doubt; see the notes after the results.", "values": {"host_band_gap_eV": 3.26, "stable_charges": null, "transition_levels": [{"charges": "+4/+3", "above_valence_band_eV": null, "below_conduction_band_eV": null}, {"charges": "+3/+2", "above_valence_band_eV": null, "below_conduction_band_eV": null}, {"charges": "+2/0", "above_valence_band_eV": null, "below_conduction_band_eV": null}, {"charges": "0/-1", "above_valence_band_eV": 2.23, "below_conduction_band_eV": 1.04}, {"charges": "-1/-2", "above_valence_band_eV": 2.54, "below_conduction_band_eV": 0.73}], "formation_energy_with_fermi_level_at_valence_band_top_eV": {"+4": null, "+3": null, "+2": null, "+1": 1.61, "0": 2.88, "-1": 5.11, "-2": 7.64}, "formation_energy_with_fermi_level_in_mid_gap_eV": null, "growth_for_these_energies": {"favours_the_defect": "most", "chemical_potentials_from_elements_at_0_K_eV": {"Co": -2.0, "V": -5.98}, "in_equilibrium_with": ["solid V₃O₇ from the Materials Project", "solid CoV₂O₆ from the Materials Project"]}, "unpaired_electrons": {"+4": 4, "+3": null, "+2": null, "0": 2, "-1": null, "-2": 4}}, "structure": {"origin_choice": 2, "cell": {"a": 3.535, "b": 11.564, "c": 4.222}, "sites": [["V", "4e", 0.25, 0.1018, 0.1118], ["O", "2a", 0.25, 0.25, 1.0064], ["O", "4e", 0.25, 0.1032, 0.4852], ["O", "4e", 0.25, 0.5687, 0.9962]], "relaxed_in": "r²SCAN+rVV10", "starting_structure": "a calculated one from the Materials Project"}, "ground_state": {"method": "r²SCAN+rVV10", "program": "our DFT code", "energy_above_hull_meV_per_atom": 13, "magnetic_order": "none"}, "notes_on_the_results": {"notes": ["Aligned by the mean electrostatic potential, HSE06's valence-band top lies 0.66 eV below r²SCAN+rVV10's, and its conduction-band bottom 0.59 eV above r²SCAN+rVV10's, whose gap is 2.01 eV with the supercell's settings. Unless it is said below, a deep level stays put while those edges move, so its depth changes by that edge's shift.", "The formation energies and levels are from single points in our DFT code with r²SCAN+rVV10, at the same k-point, on the structures that VASP relaxed: the perfect cell's and the defect's at charges of +4, +3, +2, +1, 0, −1, −2 and −4. The elements' energies are our DFT code's too, as the chemical potentials are. The structures, the spins, the orbitals that decide which states count, the changes in the larger supercell and the relaxation that follows a capture are VASP's. So are r²SCAN's own gap and band edges above, and the energy by which the perfect crystal traps a carrier, which therefore compares only roughly with the energies here.", "With r²SCAN+rVV10, VASP also relaxed the states that are stable or nearly so in a larger supercell, of 224 atoms whose images lie 14.3 Å apart, and corrected them likewise. That changed their energies by +0.44 eV at +4, +0.02 eV at +1, −0.01 eV at 0, 0.00 eV at −1 and 0.00 eV at −2. The results include those changes, while the structures, the relaxation that follows a capture and the energy of any state that wasn't run there are the first cell's. Counting from the valence-band top, the first cell alone gave (+4/+3) at 0.42 eV; (+3/+2) at 1.41 eV; (+2/0) at 1.63 eV; (0/−1) at 2.21 eV; (−1/−2) at 2.53 eV. Not all of that is settled. A still larger cell might move (+3/+2) by up to as much again, either way.", "Not every state passed its checks in the larger supercell: at a charge of +3, the spin lay on other atoms there, or was shared otherwise among them; at a charge of +2, not every run there finished and came to rest. So that cell gives no settled energy at a charge of +3 or +2. Any figure for those charges is only rough, and takes its change from the nearest states that passed, as +0.44 eV at +3 and +0.02 eV at +2. That leaves the list of stable charges, the formation energy in mid-gap and the levels (+4/+3), (+3/+2) and (+2/0) unsettled.", "At so high a charge as +4, a cell of twice the volume isn't known to be more accurate than the first, so what rests on its change there is less sure.", "At a charge of −2, with four unpaired electrons and 72% of the atoms' spin on one Co, it has 4 O at 1.68 to 1.97 Å, where V had 4 O at 1.58 to 1.87 Å, and lies 0.3 Å off the site. At a charge of −1, with five unpaired electrons and 64% of the atoms' spin on one Co, it has 4 O at 1.69 to 1.91 Å, where V had 4 O at 1.58 to 1.87 Å. At a charge of 0, with two unpaired electrons and 94% of the atoms' spin on one Co and one O, it has 5 O at 1.61 to 1.86 Å, where V had 5 O at 1.58 to 2.03 Å, and lies 0.3 Å off the site. At a charge of +2, with four unpaired electrons and 89% of the atoms' spin on one Co and two O, it has 5 O at 1.78 to 2.09 Å, where V had 5 O at 1.58 to 2.03 Å (of which 1 O is now 2.38 Å away), and lies 0.6 Å off the site, and one V atom has moved 1.0 Å away from the defect's site, and two O have formed a bond of 1.24 Å. At a charge of +3, with one unpaired electron and 62% of the atoms' spin on one Co and one O, it has 6 O at 1.75 to 2.12 Å, where V had 5 O at 1.58 to 2.03 Å, and lies 0.7 Å off the site, and one O atom has moved 1.3 Å towards the defect's site, and two O have formed a bond of 1.23 Å.", "At a charge of +1 the defect can capture an electron from the conduction-band bottom, which frees 1.99 eV. Its luminescence isn't settled, since with the atoms held the charge of 0 didn't stay on the defect, so these numbers are only for information. The atoms then move, by 10.0 amu^½ Å in mass-weighted distance, and give 1.29 eV to phonons, so the emission peaks at 0.70 eV. Of that relaxation, 0.10 eV is the correction for the cell's size, mostly for the ions' polarisation beyond it. The motion and its forces are only those within the cell. By the forces that set off that motion, the phonons' mean energy is 23 meV, and so the Huang–Rhys factor is 56. That makes the band 0.41 eV wide at half its height in the cold, and 0.63 eV at 300 K. The two states' parabolas cross 0.10 eV up, which is the classical barrier to capture without light. Any error in HSE06's gap passes into these energies. This capture is at the level (+1/0), 1.27 eV above the valence-band top and 1.99 eV below the conduction-band bottom. That isn't among the levels above, since the state at a charge of +1 seems to miss being stable by 0.35 eV (which isn't settled) where it comes nearest. In that state, with one unpaired electron and 81% of the atoms' spin on two O, it has 6 O at 1.85 to 2.03 Å, where V had 5 O at 1.58 to 2.03 Å, and lies 0.6 Å off the site, and one O atom has moved 1.1 Å towards the defect's site, and two O have formed a bond of 1.31 Å.", "Where Co has a partly filled d or f shell, its levels are less sure, since r²SCAN misplaces such a shell. The spin isn't settled, since in the first supercell, with five unpaired electrons the charge of +3 lies only about 0.06 eV higher than with one; and with two unpaired electrons the charge of +2 lies only about 0.01 eV higher than with four; and with three unpaired electrons the charge of −1 lies only about 0.15 eV higher than with five.", "This method gives each carrier all of its band edge's move from r²SCAN to HSE06, or none of it, though a carrier may really take a part. Carriers that several atoms near the defect share, or that spread widely only in the larger supercell, are given none, which may leave the calculated state too low at a charge of +4 and +3. Carriers in a wide orbital are given all of it, which raises the calculated state by 2.4 eV at a charge of −4, and may be too much. So the energy at a charge of +4 or −4 turns on that, and isn't settled. That leaves the list of stable charges and the level (+4/+3) unsettled.", "These numbers aren't settled, and are only for information. The charges that came out stable are +4, +3, +2, 0, −1 and −2. With the Fermi level at the valence-band top, the formation energy came out at −1.77 eV at a charge of +4, −1.35 eV at +3, −0.36 eV at +2 and 17.47 eV at −4. Counted from the valence-band top, the runs put the level (+4/+3) at 0.42 eV, the level (+3/+2) at 0.99 eV and the level (+2/0) at 1.62 eV. In mid-gap the formation energy came out at 2.88 eV.", "By this method, the last hole at a charge of +4 is bound hardly more deeply, if at all, than one that traps itself in the perfect crystal, which gains 0.38 eV with its self-interaction avoided. So it may belong or pass to the host, and that charge may not be stable. Its structure at a charge of +4 isn't described here, and may differ by bonds that are broken or made. Only the nearest neighbours are listed, so longer bonds may be left out. In such a compound of V, HSE06's gap may be too wide as well as too narrow, and the levels' depths err with it. The edges' error also passes into the formation energies of charged states, and of those with a shallow or localised carrier.", "The remaining notes are on the crystal's structure and ground state.", "The crystal's relaxation moved far from the starting structure.", "The crystal lies 13 meV per atom above another structure of this formula, one from our own calculations in space group P4/n."]}, "run_times": {"this_property": ["Our DFT code, r²SCAN single point, 2 runs (14 atoms): 8 s (48 k-points) and 14 s (224 k-points) on 4 vCPUs (AMD EPYC).", "Our DFT code, r²SCAN single point with band energies (14 atoms, 48 k-points, bands at 97 k-points): 6 s on 16 vCPUs (AMD EPYC).", "Our DFT code, r²SCAN single point with band energies, 3 runs (14 atoms): from 8 s (48 k-points, bands at 8 k-points) to 13 s (120 k-points, bands at 4 k-points) on 4 vCPUs (AMD EPYC), summing to 31 s.", "Our DFT code, HSE06 single point with band energies (14 atoms, 64 k-points, bands at 3 k-points): 50 s on 16 vCPUs (AMD EPYC).", "Our DFT code, r²SCAN DFPT Γ-point phonons, permittivity and Born charges with their ground state (14 atoms, 100 k-points, further k-points of its own for the field's response): 26 s on 16 vCPUs (AMD EPYC).", "pydefect, finite-size charge corrections, 73 runs: 2 to 6 s each on 4 vCPUs, summing to 3.7 min.", "Our DFT code, r²SCAN+rVV10 single point, 9 runs (112 atoms, 1 k-point): from 2.3 min to 10 min (spin-polarised, charged cell) on 4 vCPUs (Intel Xeon), summing to 47 min.", "Our DFT code, r²SCAN+rVV10 single point with band energies (14 atoms, 120 k-points, bands at 4 k-points): 16 s on 4 vCPUs (Intel Xeon).", "Its runs, timed or not, include those on the perfect crystal, and any on an element, but not those behind its hull of competing phases."]}}